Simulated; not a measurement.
{"step": "CH3NCHC* → CH2NCHC* + H*", "face": "CoSi(100)", "about": "Part of a network of reactions for the thermal atomic layer deposition of CoSi on itself. The slab was cut from the crystal at rev-vdW-DF2's lattice (a = 4.419 Å), and is 7.5 Å thick, with its lowest 50% of atoms held and Co and Si outermost. In rev-vdW-DF2 it had the lowest surface energy, by only 1 to 3%, of 29 endings of 6 low-index faces that aren't polar, each in its smallest cell, at chemical potentials midway between those of the film's equilibria with its two neighbouring solids. In rev-vdW-DF2's tests of this slab with Cl, CO and an adatom, a finer k-mesh than the energies' moved an energy of adsorption by up to 0.008 eV (0.5%), a wider cell (where the site was the same) by 0.005 eV (0.3%), and more held layers by 0.01 eV (0.7%), where the percentages are of those energies' mean size. The clean slab has no moment in rev-vdW-DF2, but r²SCAN+rVV10 has a magnetic state that is 20 meV an atom lower, which isn't used.", "method": "Plane-wave PAW DFT in our DFT code. rev-vdW-DF2 made the structures and vibrations, from starts that learned potentials proposed, and r²SCAN+rVV10, optB88-vdW and RPBE are single points on those structures. optB88-vdW is close kin to rev-vdW-DF2, so their agreement shows little, and RPBE has no dispersion, so it binds large fragments too weakly. A star marks what is adsorbed. Each fragment is alone in its cell on a clean face, where a film that grows is crowded and rough. Energies are electronic, with no zero-point energy unless they say so. The slab is Co48Si48, with its lowest 48 atoms held, in a cell of 1.17 nm² by 25 Å, with a dipole correction. Its k-mesh is 2×2 shifted for structures and 3×3 for energies, which are extrapolated from a Gaussian smearing of 0.2 eV. Each energy had a search for lower electronic states. rev-vdW-DF2's also tested for a magnet, and the other methods have spin only where it found one. Wavenumbers are with the slab held still, so by the reduced mass the stretch of a bond to one of its atoms is too low, by up to about half where that atom is much the lighter. Reactants and products are each at their lowest found, and apart, from runs that aren't among those timed here. Atoms count as bonded within 1.22 times the sum of their covalent radii plus 0.1 Å, and hollows of different stacking aren't told apart.", "search": "The learned potential PET-MAD began 18 scans and 40 guesses with the bonds half made, and refined the lowest, which it also tried at 24 other places. Another learned potential climbed from 32 copies of the lowest tops. DFT tried 4 of the lowest paths, and a lower one may exist. Moves between sites and conformers are taken to be faster than the step. One calculator jumped between all these structures, which is the likely cause of any warning on its trajectory's energy.", "known_errors": ["Against 15 barriers of small molecules on Ru, Rh, Ir and NiAl, derived from measurements (three are those of functionals that match molecular beams, one of them RPBE), the mean absolute error was 0.41 eV (46% of the mean size) in rev-vdW-DF2, 0.50 (55%) in r²SCAN+rVV10, 0.35 (39%) in optB88-vdW and 0.16 (18%) in RPBE. On average rev-vdW-DF2 put the 7 from the gas 0.56 eV (77%) too low, the 5 splittings on the surface 0.29 eV (31%) too low and the 3 recombinations 0.28 eV (22%) too high. In rev-vdW-DF2, 29 differences between them of over 0.2 eV (0.87 on average) were 58% off, and 86% had the right sign. So rev-vdW-DF2 missed our pass mark (0.2 eV and 25%, with differences under 50% off and 85% right in sign). RPBE met it. Trends between faces are barely tested. No measured case had a halogen, a precursor or a large ligand, or was on Mo or a silicide.", "A random 162 steps were searched again on PET-MAD alone, about three times as hard and from another seed. In rev-vdW-DF2 its top was over 0.1 eV lower (about 14% of a typical barrier) in 24, and that much higher in 11. Only 10 of the lower ones were converged saddles that lead to the products, and those were at most 0.5 eV lower.", "As a test of the program alone, VASP made r²SCAN+rVV10 single points on the same structures for 1099 steps of smaller fragments without spin. Its barriers differed from our DFT code's by a mean 0.004 eV (0.6% of their mean size), and by at most 0.03."], "outcome": "The top is a saddle that was converged on DFT's forces, with a negative curvature along its mode. DFT relaxations from its two sides gave the structures before and after it. Those could stop at 0.05 eV/Å, so either may be a shelf and no true minimum.", "top_above_the_reactants_eV": {"rev-vdW-DF2": 1.33, "r²SCAN+rVV10": 1.4, "optB88-vdW": 1.45, "RPBE": 1.47, "range": "0.14 eV, 10% of their mean size (0.12 eV without RPBE)"}, "reaction_energy_eV": {"rev-vdW-DF2": 0.89, "r²SCAN+rVV10": 0.88, "optB88-vdW": 0.94, "RPBE": 1.09, "range": "0.21 eV, 22% of their mean size (0.06 eV without RPBE)", "signs": "agree"}, "rates": {"about": "By transition-state theory, at kT/h over the highest in free energy of the top and the two sides, with no tunnelling, diffusion or count of equivalent paths. Where two fragments meet, a constant is per site, and is to be multiplied by both coverages. The adsorbate's atoms vibrate harmonically on a rigid slab, with imaginary modes and those under 50 cm⁻¹ raised to that, which understates the entropy of what is loosely bound.", "°C": [200, 300, 400], "forward": {"rev-vdW-DF2_zero_point_change_to_the_top_eV": -0.17, "rev-vdW-DF2_prefactor_over_the_top_at_300_°C_per_s": "2.1e+12", "log10_rate_constant_per_s": {"rev-vdW-DF2": [-0.1, 2.1, 3.7], "r²SCAN+rVV10": [-0.9, 1.5, 3.2], "optB88-vdW": [-1.4, 1.1, 2.8], "RPBE": [-1.7, 0.8, 2.6], "range": [1.6, 1.3, 1.1], "range_without_RPBE": [1.3, 1.0, 0.9]}}, "backward": {"rev-vdW-DF2_zero_point_change_to_the_top_eV": -0.03, "rev-vdW-DF2_prefactor_over_the_top_at_300_°C_per_s": "1.5e+13", "log10_rate_constant_per_s": {"rev-vdW-DF2": [8.8, 9.6, 10.2], "r²SCAN+rVV10": [7.9, 8.9, 9.6], "optB88-vdW": [7.9, 8.9, 9.6], "RPBE": [9.3, 10.0, 10.6], "range": [1.4, 1.1, 1.0], "range_without_RPBE": [0.9, 0.7, 0.6]}}}, "in_rev-vdW-DF2": {"apart": {"CH3NCHC*": "C to 2 Co and 2 Si; N to 1 Co", "CH2NCHC*": "C to 2 Co and 2 Si; N to 1 Co; C to 1 Si", "H*": "H to 1 Co and 1 Si"}, "along_the_path": {"before": {"eV_against_the_top_on_the_structures_mesh": -0.88, "parting_C5–H6_Å": 1.1, "bonded": "C to 2 Co and 1 Si; N to 1 Si"}, "top": {"eV_against_the_top_on_the_structures_mesh": 0.0, "parting_C5–H6_Å": 1.65, "bonded": "C to 2 Co and 1 Si; N to 1 Si; C to 1 Co; H to 1 Co"}, "after": {"eV_against_the_top_on_the_structures_mesh": -0.1, "parting_C5–H6_Å": 2.26, "bonded": "C to 2 Co and 1 Si; N to 1 Si; C to 1 Co; H to 1 Co"}}, "at_the_top": {"bonds_to_the_slab_Å": {"C1–Si(s)": [1.87], "C1–Co(s)": [1.95, 1.98], "N4–Si(s)": [1.84], "C5–Co(s)": [2.13], "H6–Co(s)": [1.49]}, "own_bonds_Å": {"C1–C2": 1.41, "C2–H3": 1.1, "C2–N4": 1.36, "N4–C5": 1.44, "C5–H7": 1.1, "C5–H8": 1.1}, "bader_charge_e": -1.63, "bader_charges_e": {"C1": -1.02, "C2": 0.45, "H3": 0.06, "N4": -1.38, "C5": 0.22, "H6": -0.05, "H7": 0.05, "H8": 0.03}, "work_function_eV": {"clean": 4.79, "with_it": 4.27}, "d_band_centre_of_the_bonded_atoms_when_clean_eV": -1.15, "largest_move_of_a_slab_atom_Å": 0.21, "wavenumbers_cm-1": "607i 179 209 285 315 354 402 409 439 526 665 753 799 1021 1098 1170 1211 1285 1358 1419 2001 2968 3022 3045", "structure_Å": "C1 0.00 0.00 0.85; C2 0.46 0.89 1.84; H3 -0.08 1.05 2.79; N4 1.53 1.68 1.59; C5 1.67 3.03 2.09; H6 1.28 4.50 1.45; H7 2.70 3.25 2.39; H8 0.95 3.24 2.89; Co(s) 0.88 0.01 -0.89; Si(s) -0.67 -1.56 0.07; Co(s) -1.58 0.77 -0.06; Si(s) 2.49 1.52 0.02; Co(s) 1.41 3.84 0.13"}}, "run_times": ["a search for a fragment's poses with the learned potential PET-MAD (104 atoms): 894 s on 16 vCPUs (AMD EPYC).", "a search for a step's saddles with the learned potential PET-MAD (104 atoms): 900 s on 16 vCPUs (AMD EPYC).", "rev-vdW-DF2 search for a saddle and its ends in our DFT code, with the learned potential PET-MAD choosing the steps, 2 runs (104 atoms): 756 to 1,123 s each on 16 vCPUs (AMD EPYC).", "rev-vdW-DF2 relaxation of a slab in our DFT code (96 atoms): 26 s on 16 vCPUs (AMD EPYC).", "rev-vdW-DF2 single point on a slab in our DFT code, with a search for lower electronic states, 3 runs (96 to 104 atoms): 18 to 899 s each on 16 vCPUs (AMD EPYC).", "r²SCAN+rVV10 single point on a slab in our DFT code, with a search for lower electronic states, 2 runs (96 to 104 atoms): 173 to 251 s each on 16 vCPUs (AMD EPYC).", "optB88-vdW single point on a slab in our DFT code, with a search for lower electronic states, 2 runs (96 to 104 atoms): 42 to 78 s each on 16 vCPUs (AMD EPYC).", "RPBE single point on a slab in our DFT code, with a search for lower electronic states, 2 runs (96 to 104 atoms): 36 to 72 s each on 16 vCPUs (AMD EPYC).", "searches for saddles and their ends with a learned potential, and not DFT (104 atoms): 20 s on one shared H100.", "rev-vdW-DF2 force constants of an adsorbate by finite differences in our DFT code, 2 runs (104 atoms): 507 to 581 s each on 16 vCPUs (AMD EPYC)."]}